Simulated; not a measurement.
{"formula": "CaPdAl2", "space_group": "Cmcm", "property": "plasma frequency and Fermi velocity", "method": {"name": "r²SCAN", "program": "The DFT code and BoltzTraP2 26.3.1", "known_error": "In our tests on 28 metals, its plasma frequencies missed the measured ones by 13% in the median and were mostly too high, most of all in the magnets Fe and FeSn, at 1.7 and 2.6 times the measured."}, "notes": ["BoltzTraP2 interpolated the bands from 1540 irreducible k-points. The sums over the Fermi surface are at 300 K, without spin–orbit coupling. The plasma frequency is Drude's, unscreened. All electrons are taken to have one mean free path λ, which isn't calculated. Correlations that make electrons heavier are left out."], "structure": {"cell": {"a": 4.226, "b": 10.393, "c": 7.274}, "sites": [["Ca", "4c", 0, 0.0565, 0.25], ["Pd", "4c", 0, 0.7813, 0.25], ["Al", "8f", 0, 0.3367, 0.0576]], "relaxed_in": "r²SCAN", "starting_structure": "a calculated one from the Alexandria database"}, "values": {"plasma_frequency_eV": 5.03, "rms_fermi_velocity_1e5_m_per_s": 6.98, "resistivity_times_mean_free_path_1e-16_ohm_m2": 14.3, "lowest_plasma_frequency_eV": 4.05, "highest_plasma_frequency_eV": 5.8, "resistivity_times_mean_free_path_along_best_axis_1e-16_ohm_m2": 11.4, "resistivity_times_mean_free_path_along_worst_axis_1e-16_ohm_m2": 19.8}, "ground_state": {"method": "r²SCAN", "program": "dft", "energy_above_hull_meV_per_atom": 0, "magnetic_order": "none"}, "notes_on_the_results": {"notes": ["The plasma frequency is 5.80 eV along c, 5.09 along a and 4.05 along b, with a root mean square of 5.03. On their own k-mesh, these sums have 0.40 states per eV and atom at the Fermi level.", "The resistivity times λ is 11.4 × 10⁻¹⁶ Ω m² along c, 13.9 along a and 19.8 along b, with a harmonic mean of 14.3."]}, "run_times": {"this_property": ["r²SCAN single point with band energies (8 atoms, 288 k-points, bands at 102 k-points): 24 s on 4 vCPUs (AMD EPYC).", "r²SCAN single point with band energies, 6 runs (8 atoms, 288 k-points): from 11 s (bands at 228 k-points) to 22 s (bands at 1,540 k-points) on 16 vCPUs (AMD EPYC), summing to 88 s.", "BoltzTraP2, band interpolation and Boltzmann transport, 4 runs (8 atoms, 5 bands): from 6 s (102 irreducible k-points) to 16 s (1,540 irreducible k-points) on 4 vCPUs (Intel Xeon), summing to 36 s.", "Together these used 27 vCPU-minutes."]}}